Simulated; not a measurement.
{"formula": "PaPuP2", "space_group": "R-3m", "property": "optical response and colour of a metal", "method": {"name": "r²SCAN", "program": "dft", "known_error": "In our tests on 21 metals, its reflectance near 633 nm missed the measured one by 4 percentage points in the median, but by 19 to 28 in copper, TiN and AuAl₂, and in an earlier test by 38 in VN."}, "notes": ["The spectrum is that of independent particles, without local fields or spin–orbit coupling. The free electrons' damping isn't calculated, but taken as 0.1 eV. The transitions between bands are smeared by 0.1 eV, and their lifetimes, which would smooth peaks and dips, are left out.", "A reflectance is a flat surface's at normal incidence, and the colour is that of its mirror reflection in daylight. They and ε are means over polarisations. The film is free-standing and has that mean ε, and the sunlight is AM1.5G. The sphere is far smaller than the wavelength, and a value for a range is a mean over photon energy. The dip is the lowest clear local minimum from 390 to 750 nm, and its place is only rough.", "These are the figures of the magnetic order that is given, and can change much with that order. The plasma energy and colour can be far off if the moments are false. Correlation, which makes the electrons of a narrow f band heavier, is left out, so the real plasma energies are probably lower. r²SCAN misplaces the f levels of Pa and Pu, so the transitions from or to them are unreliable.", "The lowest plasmon is taken as the first energy at which ε₁ rises through zero with an ε₂ under 2, or under 5 if that zero is sharp. The strongest peak of energy loss can lie far higher. Over 8 eV ε₁ often grazes zero, so the plasmon can be many eV wide, and another zero could have counted. Its energy hasn't been tested against measurement.", "The remaining notes are on the crystal's structure and ground state.", "Few compounds of Pa have been made, so a missing competing phase is likelier than usual.", "A partly filled 5f shell has several states in r²SCAN, and a calculation can end in one that is up to 0.1 eV per atom above the lowest, with another gap and another ranking of the magnetic orders. In our tests, r²SCAN's volumes for metals with moments on plutonium ran from 6% too small to 10% too large.", "The ground state's moments on plutonium are the spins alone, without the orbital moments that spin–orbit coupling brings. The real moments on plutonium, and their order, may be quite different, and in many such metals they vanish.", "DFT can miss strong correlation in the 5f bands of protactinium and plutonium, so the real states at the Fermi level may be quite different.", "r²SCAN can give a metal moments that are too large, or that the real one lacks, and can choose the wrong order."], "caution": "The crystal's structure or ground state is in some doubt; see the notes after the results.", "values": {"unscreened_plasma_energy_of_free_electrons_eV": 2.23, "least_unscreened_plasma_energy_over_polarisations_eV": 2.15, "polarisation_of_plasmon_and_onset": "none, as they are those of the mean ε", "lowest_plasmon_eV": 16.84, "interband_onset_eV": null, "reflectance_percent": {"450 nm": 38, "550 nm": 34, "633 nm": 43, "650 nm": 44}, "permittivity_at_633_nm": {"ε1": 3.2, "ε2": 14}, "dip_in_reflectance": {"wavelength_nm": 510, "reflectance_percent": 32}, "interband_ε2": {"0.5 eV": 27, "0.75 eV": 41, "1 eV": 28, "1.25 eV": 14, "1.5 eV": 13, "2 eV": 13, "3 eV": 14, "5 eV": 7.4}, "colour_CIELAB": {"L*": 67, "a*": 10, "b*": -1, "C*": 10}, "sunlight_absorbed_by_an_opaque_piece_percent": 55, "daylight_through_a_10_nm_film_percent": 42, "width_of_hyperbolic_range_eV": 0.0, "absorption_of_a_small_sphere_in_water_um2_per_um3": {"400 to 700 nm": 13, "700 to 1350 nm": 7.4}, "mean_interband_ε2_from_800_to_2500_nm": 25}, "structure": {"cell": {"a": 3.98, "c": 19.816}, "sites": [["Pa", "3a", 0, 0, 0], ["Pu", "3b", 0, 0, 0.5], ["P", "6c", 0, 0, 0.252]], "relaxed_in": "r²SCAN", "starting_structure": "a calculated one from the Alexandria database"}, "ground_state": {"method": "r²SCAN", "program": "dft", "energy_above_hull_meV_per_atom": 0, "magnetic_order": "ferromagnetic"}, "notes_on_the_results": {"notes": ["The free electrons' plasma energy is 2.23 eV (2.2 across c and 2.4 along c). The mean ε₁ first rises through zero at 0.39 eV, but with an ε₂ of 35 that is too damped to count as a plasmon. The lowest zero that is sharp, or has little loss, is the plasmon at 16.84 eV.", "Up to 8 eV, the mean ε₂ of the transitions between bands has local peaks of 43 at 0.8 eV, 14 at 3.0 eV and 9.9 at 7.4 eV. It is already over 1 at 0.3 eV, the lowest energy that is looked at, so no onset is given. A clear window, in which it stays under 1 just above the plasmon, is looked for only where the plasmon lies under 5 eV.", "At 633 nm, depending on the polarisation, it reflects 46% across c and 39% along c, a contrast of 7 points.", "Between 0.5 and 5 eV, a small sphere of it in water absorbs with its most prominent peak at 2.17 eV, where its cross-section for each volume is 16 μm² per μm³ and ε is 2.3 + 9.9i for the polarisation that absorbs most. By 5 eV that cross-section has risen further, to 51. The sphere's plasmon needs ε₁ near −3.5 and a small ε₂.", "From 7.17 eV to 7.45 eV, ε₁ is negative for one polarisation and positive for another, and that is the widest of several such stretches. But to count as hyperbolic it has to be larger in size than ε₂ in both, and no such range is 0.05 eV wide. Within that stretch it comes nearest at 7.32 eV, where ε is −0.91 + 9.6i across c and 0.97 + 10i along c.", "The remaining notes are on the crystal's structure and ground state.", "Spin–orbit coupling takes the ground state's density of states at the Fermi level from 0.68 to 0.84 per eV per atom. So large a change may come from a sharp peak, and is then unreliable."]}, "run_times": {"this_property": ["r²SCAN single point with independent-particle optics (4 atoms, 3,136 k-points, 51 empty bands, k·p interpolation between the k-points, spin-polarised): 3.4 min on 16 vCPUs (AMD EPYC)."]}}